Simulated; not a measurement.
{"formula": "La3Ni4Al4", "space_group": "I-43m", "property": "relaxed structure and formation energy", "method": {"name": "r²SCAN", "program": "dft", "known_error": "On magnetic metals in our tests, it missed measured formation enthalpies by 0.08 eV per atom and volumes by 2% on average. Its competing phases and elements may have used any of our builds. Put on one zero, their energies agreed within 0.13 meV per atom in nine of ten, but about one magnetic run in fifty ended in another state."}, "notes": ["A learned potential took the relaxation's first steps, and DFT finished it. No distortion of lower symmetry was looked for, except any that an order of spins or orbitals brings, so the crystal may be unstable against one.", "The hull is built from a list of measured and predicted phases of these elements, in the same method. Most of those were relaxed by a learned potential and then loosely by DFT, which in a few left the potential's cell as it was.", "In our tests the cohesive energies of 22 transition metals missed by 0.4 eV per atom on average, and a compound carries its elements' errors in proportion.", "The states at the Fermi level are averaged over about 0.1 eV.", "The formation energy is relative to double hcp La, ferromagnetic fcc Ni and fcc Al.", "Our list of phases has no other structure of this formula, so none was compared."], "caution": "Some of these results are doubtful; see the notes after them.", "values": {"formation_energy_eV_per_atom": -0.488, "energy_above_hull_meV_per_atom": 72, "cohesive_energy_eV_per_atom": 4.56, "band_gap_eV": 0.0, "states_at_fermi_level_per_eV_per_atom": 0.53, "unenhanced_sommerfeld_coefficient_mJ_per_K2_per_mol_of_atoms": 1.24, "density_g_per_cm3": 5.96, "volume_Å3_per_atom": 19.23, "magnetic_order": "ferromagnetic", "kind_of_order_is_decided_in_this_method": true, "net_moment_μB_per_formula_unit": 1.26, "dimensions_of_bonding": 3, "is_polar": false, "nearest_neighbours_Å": {"Ni–Al": 2.38, "La–Al": 3.09}, "neighbours": {"La": "8 Al (4 at 3.09 and 4 at 3.54 Å), 4 Ni at 3.12 Å and 4 La at 3.75 Å", "Ni": "4 Al (1 at 2.38 and 3 at 2.51 Å), 3 Ni at 2.56 Å and 3 La at 3.12 Å", "Al": "4 Ni (1 at 2.38 and 3 at 2.51 Å) and 6 La (3 at 3.09 and 3 at 3.54 Å)"}, "shortest_distances_of_other_pairs_Å": {"Al–Al": 3.92}, "lowest_mixture_of_other_formulas": [{"formula": "LaNiAl", "space_group": "C2/m", "share_of_atoms": 0.545, "formation_energy_eV_per_atom": -0.532, "structure_is_from": "OQMD"}, {"formula": "LaNi2Al3", "space_group": "Cmcm", "share_of_atoms": 0.273, "formation_energy_eV_per_atom": -0.654, "structure_is_from": "the Materials Project"}, {"formula": "LaNi2Al", "space_group": "R-3m", "share_of_atoms": 0.182, "formation_energy_eV_per_atom": -0.5, "structure_is_from": "Alexandria"}], "energy_above_that_mixture_meV_per_atom": 72}, "structure": {"cell": {"a": 7.507}, "sites": [["La", "6b", 0, 0.5, 0.5], ["Ni", "8c", 0.1205, 0.1205, 0.1205], ["Al", "8c", 0.3036, 0.3036, 0.3036]], "relaxed_in": "r²SCAN", "before_relaxation": {"source": "a calculated one from the Alexandria database", "space_group": "I-43m", "cell": {"a": 7.535}, "sites": [["La", "6b", 0, 0.5, 0.5], ["Ni", "8c", 0.1209, 0.1209, 0.1209], ["Al", "8c", 0.3032, 0.3032, 0.3032]]}}, "notes_on_the_results": {"notes": ["DFT often gives a metal weak moments that the real one lacks, so this one's may not be real."]}, "run_times": {"relaxation_and_ground_state": ["The learned potential PET-OMat, first guess at the structure, which DFT may not use (11 atoms): 11 s on 4 vCPUs (AMD EPYC).", "r²SCAN single point, 6 runs: from 16 s (11 atoms, 4×4×4 k-mesh, spin-polarised) to 2.4 min (11 atoms, 6×6×6 k-mesh, spin-polarised, light settings) on 4 vCPUs (Intel Xeon), summing to 5.3 min.", "r²SCAN single point, 4 runs (22 atoms, spin-polarised): from 22 s (108 k-points, light settings) to 68 s (256 k-points) on 16 vCPUs (Intel Xeon), summing to 2.7 min.", "r²SCAN relaxation (11 atoms, 6×6×6 k-mesh, spin-polarised, 4 steps): 15 s on 16 vCPUs (Intel Xeon).", "r²SCAN single point with band energies (11 atoms, 8×8×8 k-mesh, bands at 50 k-points, spin-polarised): 23 s on 16 vCPUs (Intel Xeon).", "Together these used 76 vCPU-minutes."]}}